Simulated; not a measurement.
{"formula": "TiRhIr4", "space_group": "Cmmm", "property": "electric field gradients and quadrupole couplings", "method": {"name": "r²SCAN", "program": "dft", "known_error": "These runs use's own PAW data, which differ from the ground state's."}, "notes": ["The gradients are for atoms at rest. Vzz is the tensor's principal value of largest size. A coupling is the size of eQVzz/h, for the isotope's tabulated quadrupole moment Q (Stone, IAEA, INDC(NDS)-0833, 2021). A site's number counts its element's sites in the structure's order.", "Spin–orbit coupling is left out, which can move the gradients at and beside Ir. In our tests it moved some heavy elements' by next to nothing, and Bi's in Bi₂Se₃ by over half."], "caution": "Some of these results are doubtful; see the notes after them.", "structure": {"cell": {"a": 3.831, "b": 11.6, "c": 3.84}, "sites": [["Ti", "2a", 0, 0, 0], ["Rh", "2c", 0.5, 0, 0.5], ["Ir", "4i", 0, 0.3358, 0], ["Ir", "4j", 0, 0.169, 0.5]], "relaxed_in": "r²SCAN", "starting_structure": "a calculated one from the Alexandria database"}, "values": {"sites": {"Ti": {"Vzz_1e21_V_per_m2": 1.7, "asymmetry": 0.61, "isotope": "49Ti", "quadrupole_coupling_size_MHz": 10.1, "highest_NQR_line_MHz": 2.09}, "Rh": {"Vzz_1e21_V_per_m2": -2.87, "asymmetry": 0.44}, "Ir1": {"Vzz_1e21_V_per_m2": 2.38, "asymmetry": 0.76, "Vzz_axis": "along b", "isotope": "191Ir", "quadrupole_coupling_size_MHz": 47.0, "highest_NQR_line_MHz": 25.7}, "Ir2": {"Vzz_1e21_V_per_m2": -3.34, "asymmetry": 0.81, "Vzz_axis": "along a", "isotope": "191Ir", "quadrupole_coupling_size_MHz": 65.8, "highest_NQR_line_MHz": 36.3}}}, "ground_state": {"method": "r²SCAN", "program": "dft", "energy_above_hull_meV_per_atom": 57, "magnetic_order": "none"}, "notes_on_the_results": {"notes": ["By Löwdin's projections in the DFT code, Ir1's d orbitals hold 7.89 electrons, and dxy + dx²−y² − (dxz + dyz)/2 − dz² is −0.04, with z along the axis of Vzz; Ir2's d orbitals hold 7.90 electrons, and dxy + dx²−y² − (dxz + dyz)/2 − dz² is +0.04, with z along the axis of Vzz. These counts move charge from anions to cations, so they compare only between sites with like neighbours, and to about 0.03 electron. A positive imbalance makes Vzz more positive, but uneven p orbitals, which aren't counted, often outweigh it.", "The gradient at Ir1 and Ir2 is less sure than the known error says.", "At Ti and Rh, a coarser mesh of k-points may change the gradient by up to a quarter, or by 0.04 × 10²¹ V/m² where it is small.", "Where the asymmetry is near 1, Vzz's sign and axis say little."]}, "run_times": {"this_property": ["r²SCAN single point with electric field gradients (6 atoms, 4,500 k-points): 64 s on 4 vCPUs (Intel Xeon).", "r²SCAN single point with electric field gradients on a coarser k-mesh as a check (6 atoms, 2,112 k-points): 44 s on 4 vCPUs (Intel Xeon).", "r²SCAN single point (6 atoms, 972 k-points): 34 s on 4 vCPUs (Intel Xeon).", "Together these used 9.5 vCPU-minutes."]}}